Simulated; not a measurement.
{"formula": "ZrGaH", "space_group": "Pnma", "property": "orbital make-up of the electronic states", "method": {"name": "r²SCAN, with Löwdin's projections of the states", "program": "our DFT code", "known_error": "In our tests on 61 crystals, our DFT code and VASP agreed within 0.05 eV on a centre and 1 point on a share nine times in ten, but another choice of orbitals often changes a share by 10 to 60% of itself, and typically moves a centre by 0.1 eV, or by 0.3 for an early metal's d and 0.7 for a metal's p."}, "notes": ["Our DFT code projects the states on free atoms' orbitals, made orthogonal by Löwdin's method, and our own script averages over energy, so counts and shares are approximate.", "A shell's centre is the mean energy of the middle 80% of its filled states, over all its element's atoms, and its marks are the means around their 10% and 90% points. Its count includes its share of the bonds, so a formally empty shell has one too.", "Energies are from the Fermi level, and states are counted down to −12 eV, or −17 for Zr 4d, Ga 4s and Ga 4p. A shell may have gaps between its marks, so its centre is a mean and needn't be a level. Weight in a distant band can pull a mark far out, and the centre too.", "Densities of states are of both spins, and are converged to about 5%, except beside narrow peaks and in dips. Those at the Fermi level are averaged over about 0.1 eV, so beside a steep edge they take in its tail.", "The rest of the states lies in shells that aren't named, such as most elements' outer s, or in no orbital, as between the atoms. Most metals' empty p shells aren't projected on, so their neighbours' counts and shares take in part of that weight."], "structure": {"cell": {"a": 7.182, "b": 3.848, "c": 5.627}, "sites": [["Zr", "4c", 0.1678, 0.25, 0.1113], ["Ga", "4c", 0.0406, 0.25, 0.6247], ["H", "4c", 0.3807, 0.25, 0.4499]], "relaxed_in": "r²SCAN", "starting_structure": "a calculated one from the Alexandria database"}, "values": {"filled_shells": {"Zr 4d": {"electrons_per_atom": 3.1, "centre_eV": -3.08, "lower_mark_eV": -6.8, "upper_mark_eV": -0.8}, "Ga 4s": {"electrons_per_atom": 1.0, "centre_eV": -7.57, "lower_mark_eV": -10.1, "upper_mark_eV": -4.1}, "Ga 4p": {"electrons_per_atom": 2.3, "centre_eV": -3.55, "lower_mark_eV": -8.1, "upper_mark_eV": -1.5}, "H 1s": {"electrons_per_atom": 1.0, "centre_eV": -6.28, "lower_mark_eV": -8.1, "upper_mark_eV": -3.6}}, "states_at_the_fermi_level_per_eV_per_atom": 0.14, "mean_states_per_eV_per_atom_in_ranges_from_the_fermi_level": {"−1.5 to 0 eV": 0.2, "−0.3 to 0 eV": 0.11, "0 to 0.3 eV": 0.22, "0 to 1.5 eV": 0.37}, "shares_at_the_fermi_level_percent": {"Zr 4d": 78, "Ga 4p": 15, "Ga 4s": 2, "H 1s": 1, "the rest": 4}, "states_at_the_fermi_level_per_eV_per_atom_of_its_element": {"Zr 4d": 0.34, "Ga 4s": 0.008, "Ga 4p": 0.066, "H 1s": 0.006}}, "ground_state": {"method": "r²SCAN", "program": "our DFT code", "energy_above_hull_meV_per_atom": 4, "magnetic_order": "none"}, "notes_on_the_results": {"notes": ["Within 1.5 eV of the Fermi level the density of states, per eV and atom and averaged over about 0.1 eV, is highest (0.58) at the upper end of that range. Within 1.5 eV of the Fermi level it is lowest (0.10) at −0.15 eV."]}, "run_times": {"this_property": ["Our DFT code, r²SCAN single point with density of states (12 atoms, 315 k-points, 1,836-point k-mesh for the density of states): 16 s on 16 vCPUs (Intel Xeon)."]}}